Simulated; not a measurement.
{"formula": "RbAg3Te2", "space_group": "C2/m", "property": "band gap under pressure", "method": {"name": "r²SCAN+rVV10, from cells of slightly less and more volume with the shape and atoms relaxed, at 0 K", "program": "dft", "known_error": "In our tests of r²SCAN on nine mostly stiff crystals without moments, the gap's dE/d ln V was on average 1.0 eV from the measured one and its dE/dP 7 meV per GPa, though a soft crystal's error per GPa can be many times that."}, "notes": ["The slopes leave out spin–orbit coupling, which can change them.", "The remaining notes are on the crystal's structure and ground state.", "r²SCAN+rVV10 puts Cu's and Ag's filled d levels too high, so such a compound's gap is typically 0.6 to 1.1 eV too narrow, and can close."], "caution": "Some of these results are doubtful; see the notes after them.", "structure": {"cell": {"a": 17.41, "b": 4.559, "c": 9.2, "beta": 112.73}, "sites": [["Rb", "4i", 0.1348, 0, 0.0473], ["Ag", "4i", 0.0613, 0, 0.4134], ["Ag", "4i", 0.3078, 0, 0.5408], ["Ag", "4i", 0.4144, 0, 0.3751], ["Te", "4i", 0.2019, 0, 0.7035], ["Te", "4i", 0.4781, 0, 0.7779]], "relaxed_in": "r²SCAN+rVV10", "starting_structure": "a measured one from the Crystallography Open Database"}, "values": {"gap_slope_with_pressure_meV_per_GPa": 2.4, "gap_slope_with_log_volume_eV": -0.07, "least_direct_gap_slope_with_log_volume_eV": -0.63, "hydrostatic_bulk_modulus_GPa": 30.8}, "ground_state": {"method": "r²SCAN+rVV10", "program": "dft", "energy_above_hull_meV_per_atom": 0, "band_gap_eV": 0.58, "band_gap_with_spin_orbit_eV": 0.51, "magnetic_order": "none"}, "notes_on_the_results": {"notes": ["With 2% less and more volume (steps of 0.02 in ln V), and the shape and atoms relaxed, the pressure changes by +0.65 and −0.58 GPa, which is a bulk modulus of 30.8 GPa. Each 1% of volume changes a by 0.27%, b by 0.27% and c by 0.42%, and the angles too.", "The r²SCAN+rVV10 gap changes by +2 meV when squeezed and by −1 meV when stretched, so dE/d ln V is −0.07 eV and dE/dP is 2.4 meV per GPa.", "The least direct gap changes by +13 meV when squeezed and by −12 meV when stretched, so its dE/d ln V is −0.63 eV and its dE/dP is 20.6 meV per GPa.", "In this method a strain lowers the structure's energy, so it is mechanically unstable, and these results are for it with its symmetry kept.", "A slope of under 1 eV in the volume is within the method's error, so even its sign is unsure."]}, "run_times": {"this_property": ["r²SCAN+rVV10 relaxation in a fixed cell, 7 runs (12 atoms, 108 k-points): from 16 s (3 steps) to 23 s (4 steps) on 16 vCPUs (AMD EPYC), summing to 2.3 min.", "r²SCAN+rVV10 single point with band energies, 3 runs (12 atoms, 80 k-points): from 6 s (bands at 48 k-points) to 12 s (bands at 41 k-points) on 16 vCPUs (AMD EPYC), summing to 29 s.", "Together these used 44 vCPU-minutes."]}}